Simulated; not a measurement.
{"material": "amorphous Si₇₄Ge₁₀Al₈Zn₈ oxide", "family": "silicate glasses and oxynitrides", "design": {"base": "Si", "second": "Ge", "second_percent": 10, "third": "Zn", "third_percent": 8, "fourth": "Al", "fourth_percent": 8, "nitrogen": 0}, "nominal_atomic_percent": {"Al": 2.78, "Ge": 3.47, "O": 65.28, "Si": 25.69, "Zn": 2.78}, "method": "One cell of this glass, which learned potentials quenched from the melt and DFT then relaxed. One cell's values scatter about the glass's. Springs kept the hot anions from pairing. So fast a quench leaves more disorder than a real glass has, and the composition may really crystallise or unmix. VASP then calculated the cells in r²SCAN+rVV10 at one k-point, without spin. A cell counts as relaxed if no force is over 0.15 eV/Å. A learned potential proposes how the ions follow a strain or a field, and directions in which it slides are pinned. That can leave one cell's modulus a fifth too high. The moduli are Voigt's averages, an upper bound. Neighbours are counted within 1.32 times the cation's usual distance to its three nearest anions, and their means are over the cations. The mean bond length averages each kind of bond's median. The formation energy is from the elements' crystals and molecules, whose runs had their own cutoff and k-meshes, with no correction. The electrons' responses are plain r²SCAN's. The spectrum is of independent electrons on a finer mesh, with the empty bands raised by HSE06's shift. Tauc's line is fitted where α is 30,000 to 200,000 per cm, and no gap is given where it ends well below the cells' lowest transitions. The index is at 633 nm, from ε∞ in a finite field, with that spectrum's dispersion.", "check_against_measurements": {"summary": "Against measurements on dense films and bulk glasses of oxides and oxynitrides, this method's mean error, and its root-mean-square error in a change, were: density 1% low and 5% (45 cases); Young's modulus 18% low and 21% (29 cases); index 1% high and 3% (34 cases); dielectric constant κ 3% low and 37% (76 cases); Tauc gap 13% low and 23% (31 cases, and 1 with no value). Over amorphous materials of all sorts, they were 1% high and 2% for 50 bond lengths, and 1% high and 13% for 53 coordination numbers. No formation energy or thermal conductivity was compared.", "properties": {"density": {"bar": "met", "least_change_taken_as_resolved": "12%"}, "Young's modulus": {"bar": "missed, with an error in a change of 21% (23% among films), against a bar of 11% and 64% for predicting no change", "least_change_taken_as_resolved": "26%"}, "refractive index": {"bar": "missed, with an error in a change of 4.1% among films, against a bar of 3.5% and 19% for predicting no change", "least_change_taken_as_resolved": "7%"}, "dielectric constant κ": {"bar": "missed, with an error in a change of 37% (45% among films), against a bar of 15% and 90% for predicting no change", "least_change_taken_as_resolved": "57%"}, "Tauc gap": {"bar": "missed, with an error in a change of 23%, against a bar of 9% and 39% for predicting no change", "least_change_taken_as_resolved": "26%"}, "mean bond length": {"bar": "missed, with an error in a change of 2.7% among films, against a bar of 2% and 22% for predicting no change", "least_change_taken_as_resolved": "4%"}, "mean coordination number": {"bar": "missed, with an error in a change of 13% (15% among films), against a bar of 10% and 69% for predicting no change", "least_change_taken_as_resolved": "17%"}}}, "atoms_in_the_cell": {"Al": 2, "Ge": 3, "O": 64, "Si": 26, "Zn": 3}, "density_g_per_cm3": 2.409, "youngs_modulus_gpa": 55.084, "mean_coordination": 3.971, "mean_bond_length_angstrom": 1.667, "formation_energy_ev_per_atom": -2.751, "bulk_modulus_gpa": 30.941, "shear_modulus_gpa": 22.889, "failures": [], "structure_from_the_learned_potential": {"cubic_cell_side_angstrom": 11.566, "positions_angstrom": {"Al": [[6.365, 9.881, 3.843], [10.019, 11.025, 1.42]], "Ge": [[5.412, 0.842, 5.959], [8.588, 0.848, 3.668], [8.757, 4.221, 8.608]], "O": [[7.088, 2.831, 0.205], [8.35, 10.98, 0.947], [8.168, 7.129, 1.579], [0.158, 3.929, 0.085], [9.006, 8.278, 11.12], [5.998, 7.731, 0.047], [6.661, 1.783, 6.777], [6.279, 8.583, 4.968], [3.944, 9.074, 6.083], [6.009, 10.492, 11.264], [5.456, 4.417, 7.107], [2.073, 9.6, 8.429], [3.689, 8.521, 10.277], [1.145, 9.936, 4.936], [11.375, 7.798, 4.08], [10.144, 0.53, 2.898], [6.984, 6.381, 6.515], [5.976, 8.466, 7.663], [5.868, 4.947, 4.483], [8.181, 1.196, 9.913], [5.695, 1.424, 4.293], [8.977, 3.015, 7.341], [1.423, 8.466, 2.158], [4.12, 10.91, 9.405], [1.462, 1.612, 11.269], [6.694, 10.965, 8.82], [9.675, 5.718, 11.362], [9.125, 10.179, 9.362], [4.505, 4.009, 9.659], [6.042, 10.762, 6.191], [5.606, 1.349, 10.197], [7.862, 2.02, 2.63], [7.228, 4.489, 2.256], [3.664, 1.372, 2.617], [2.537, 6.087, 1.998], [1.815, 7.524, 5.855], [1.337, 2.574, 2.131], [3.997, 6.116, 11.445], [8.896, 1.62, 5.185], [3.745, 0.776, 6.322], [3.406, 7.795, 3.825], [1.582, 11.554, 1.762], [10.747, 7.293, 1.49], [2.71, 3.906, 0.392], [2.0, 10.556, 10.914], [5.891, 6.767, 2.577], [11.119, 11.371, 0.138], [10.738, 9.738, 2.418], [7.756, 10.92, 3.838], [9.418, 3.482, 1.108], [3.832, 8.32, 1.307], [4.31, 6.476, 5.941], [6.246, 6.073, 8.969], [8.3, 7.712, 8.596], [5.97, 0.348, 1.809], [4.769, 10.662, 3.679], [6.998, 3.534, 9.222], [1.553, 0.83, 4.189], [4.639, 4.559, 2.061], [11.086, 8.635, 6.591], [6.603, 9.3, 2.045], [8.792, 0.39, 7.491], [10.845, 8.09, 9.405], [9.715, 3.556, 9.97]], "Si": [[5.577, 9.217, 6.285], [7.897, 3.195, 1.564], [8.241, 11.437, 8.915], [5.563, 11.31, 9.92], [5.664, 5.563, 5.965], [4.36, 7.691, 11.466], [6.67, 7.694, 1.517], [11.436, 8.292, 2.541], [6.792, 10.731, 1.082], [1.397, 3.0, 0.55], [5.621, 4.559, 8.734], [9.351, 8.565, 9.545], [10.158, 4.175, 11.414], [6.959, 2.212, 10.304], [2.91, 9.876, 9.738], [5.901, 5.16, 2.879], [8.291, 1.703, 6.672], [2.054, 1.24, 2.724], [1.133, 0.068, 0.173], [2.793, 7.657, 2.35], [6.923, 7.177, 7.957], [3.362, 7.681, 5.431], [3.48, 5.13, 1.062], [9.439, 7.109, 0.572], [0.532, 8.465, 5.398], [4.986, 0.584, 3.086]], "Zn": [[2.604, 11.138, 5.455], [0.438, 8.829, 8.205], [0.115, 11.108, 3.741]]}}, "structure_relaxed_by_dft": {"cubic_cell_side_angstrom": 11.528, "positions_angstrom": {"Al": [[6.364, 9.846, 3.821], [10.011, 10.979, 1.346]], "Ge": [[5.335, 0.844, 5.904], [8.547, 0.878, 3.509], [8.817, 2.758, 8.991]], "O": [[6.5, 3.051, 0.366], [8.334, 10.98, 0.905], [8.162, 7.164, 1.562], [0.059, 3.982, 0.295], [9.015, 8.334, 11.047], [5.971, 7.681, 0.058], [6.608, 1.791, 6.702], [6.275, 8.574, 4.977], [3.935, 9.053, 6.112], [6.03, 10.399, 11.188], [5.418, 4.399, 7.164], [2.089, 9.63, 8.378], [3.672, 8.508, 10.248], [1.084, 9.912, 4.966], [11.305, 7.777, 4.089], [10.123, 0.583, 2.777], [6.947, 6.34, 6.524], [6.025, 8.473, 7.67], [5.769, 4.945, 4.519], [8.745, 1.134, 9.611], [5.643, 1.427, 4.244], [8.905, 2.886, 7.282], [1.418, 8.507, 2.214], [4.267, 10.8, 9.241], [1.376, 1.686, 11.255], [6.882, 11.006, 8.826], [9.591, 5.756, 11.304], [9.329, 10.05, 9.09], [4.885, 3.882, 9.812], [5.999, 10.762, 6.222], [5.58, 1.296, 10.176], [7.748, 1.987, 2.451], [7.22, 4.542, 2.357], [3.63, 1.359, 2.572], [2.477, 6.109, 2.015], [1.771, 7.521, 5.882], [1.323, 2.604, 2.193], [3.955, 6.103, 11.408], [8.792, 1.768, 4.978], [3.678, 0.82, 6.313], [3.403, 7.748, 3.864], [1.537, 0.022, 1.744], [10.74, 7.292, 1.466], [2.666, 3.924, 0.404], [2.155, 10.673, 10.84], [5.882, 6.8, 2.62], [11.122, 11.247, 0.053], [10.658, 9.718, 2.419], [7.722, 10.927, 3.804], [9.056, 3.408, 0.729], [3.82, 8.302, 1.333], [4.252, 6.461, 6.034], [6.312, 6.09, 8.994], [8.385, 7.632, 8.539], [5.898, 0.335, 1.733], [4.765, 10.609, 3.656], [7.102, 3.443, 9.299], [1.52, 0.823, 4.195], [4.607, 4.6, 2.076], [10.99, 8.583, 6.635], [6.595, 9.291, 2.03], [8.755, 0.256, 7.148], [10.939, 7.901, 9.446], [9.977, 3.712, 9.788]], "Si": [[5.567, 9.211, 6.289], [7.657, 3.246, 1.506], [8.456, 11.313, 8.671], [5.671, 11.228, 9.846], [5.603, 5.567, 5.993], [4.331, 7.683, 11.444], [6.656, 7.69, 1.522], [11.385, 8.282, 2.557], [6.782, 10.699, 1.051], [1.331, 3.041, 0.627], [5.853, 4.582, 8.697], [9.467, 8.458, 9.467], [10.086, 4.235, 11.331], [5.939, 2.8, 10.442], [2.975, 9.889, 9.658], [5.856, 5.2, 2.922], [8.213, 1.634, 6.458], [2.026, 1.243, 2.739], [1.151, 0.1, 0.139], [2.772, 7.672, 2.392], [6.983, 7.189, 7.931], [3.318, 7.674, 5.474], [3.423, 5.157, 1.095], [9.426, 7.157, 0.548], [0.462, 8.443, 5.432], [4.948, 0.565, 3.04]], "Zn": [[2.491, 11.125, 5.535], [0.514, 8.708, 8.204], [0.087, 11.063, 3.714]]}}, "run_times": ["melt and quench on the learned potential PET-MAD-S 1.6 (with VASP's single points, to correct its pressure), 6 runs (98 to 103 atoms): 6,762 to 8,272 s each on 4 vCPUs (AMD EPYC).", "r²SCAN+rVV10 relaxation in VASP, 6 runs (98 to 103 atoms): 562 to 30,652 s each on 16 vCPUs (AMD EPYC).", "r²SCAN response to a field in VASP, 4 runs (101 to 103 atoms): 1,486 to 2,497 s each on 16 vCPUs (AMD EPYC, Intel Xeon).", "r²SCAN response to a field in VASP (again, by damped steps, as the Born charges had missed their sum rule), 2 runs (101 atoms): 1,564 to 4,470 s each on 16 vCPUs (AMD EPYC, Intel Xeon).", "r²SCAN+rVV10 force constants in VASP, 4 runs (101 to 103 atoms): 1,077 to 1,777 s each on 16 vCPUs (AMD EPYC, Intel Xeon).", "r²SCAN+rVV10 elastic constants in VASP, 6 runs (98 to 103 atoms): 1,974 to 3,088 s each on 16 vCPUs (AMD EPYC).", "HSE06 levels in VASP, 4 runs (101 to 103 atoms): 227 to 268 s each on 16 vCPUs (AMD EPYC).", "r²SCAN optical spectrum in VASP, 4 runs (101 to 103 atoms): 548 to 985 s each on 16 vCPUs (AMD EPYC, Intel Xeon)."]}